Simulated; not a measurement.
{"material": "Au₂Bi on GaN(0001)", "family": "contacts to nitride semiconductors", "design": {"semiconductor": "GaN", "face": "(0001)", "contact": "Au2Bi"}, "name": "Au₂Bi on GaN(0001)", "semiconductor": "GaN", "semiconductor_face": "(0001)", "contact": "Au2Bi", "contact_structure": "relaxed from COD 9013900", "contact_space_group": "Fd-3m", "spin": "none, so any magnetic order is left out", "terminating_element": null, "segregated_element": null, "method": "Periodic cells of alternating semiconductor and contact, each with two interfaces and its own orientation of the contact, which takes the strain. The learned potential PET-MAD chose each cell's endings and arrangement. Our DFT code then relaxed all but the semiconductor's middle in r²SCAN (PAW, 480 eV). A barrier joins r²SCAN's Fermi level to the bulk's HSE06 band edges through the electrostatic potential in that middle, with spin–orbit coupling in the valence edge. It is the named face's, and the interface energy is the mean of that face's and the opposite one's. The interface energy is against the bulk semiconductor and the strained contact, whose strain energy is the learned potential's, at the chemical potentials given, which are in the middle of any range that is left free, and against the pure element for any added atoms. That with no reservoir has each cell at the potentials that favour it least, of those that the two crystals allow. A relaxation has settled once its forces are under 0.12 eV/Å and the next step promises under 0.03 eV, or once they are under 0.35 eV/Å and two steps have gained under 0.03 eV.", "check_against_measurements": {"summary": "This method failed its comparison with measurements on such contacts. Against published electron barriers of 13 contacts on GaN and AlN, it was 1.16 eV off (root mean square), though studies of n-type and p-type layers differ by more than that among themselves. Within one study, the difference between two contacts was 1.00 eV off, which is worse than the 0.42 eV of predicting none. AlGaN₂, BN, most compounds and interface energies are unchecked. That comparison came before the search was made to favour stoichiometric faces, and a rerun of most of its cases was still worse than predicting none. The calculated gaps of GaN and AlN are 3.15 and 5.61 eV, against a measured 3.43 (Liu et al., MRS Proceedings) and 6.02 (Physical Review B 82, 075208, 2010). So these values are this method's, and aren't known to be a real contact's.", "properties": {}}, "notes": ["with one cell, the barrier is that of the arrangement found, and another search could give a different one", "on this polar face the barrier is rough, as the potential's slope in the semiconductor's middle is followed in a straight line to the face", "every interface is clean and at 0 K; the search lets the outer 3 to 4 Å of each crystal mix, which for a reactive metal can take up most or all of the contact, as that may be only 11 Å thick", "the search is short and can miss the lowest arrangement, and the barriers have no image lowering or band bending", "the k-mesh is shifted to leave out the zone's centre, so states at a band's very edge aren't sampled; a negative barrier means that the Fermi level lies in the band, and its size is rough", "VASP supplied the band edges' small steps from the k-mesh to the true extrema, and the spin–orbit shift", "in choosing the cells, any more or less N than a stoichiometric face has was priced at whichever end of the semiconductor's range of chemical potentials favours it least", "the search could add or remove outer atoms, so the element that meets the contact needn't be the one that usually ends this face"], "electron_barrier_eV": 0.91, "hole_barrier_eV": 2.25, "hse06_band_gap_eV": 3.15, "interface_energy_J_per_m2": 1.08, "interface_energy_with_no_reservoir_J_per_m2": 1.08, "values_are": "means over the cells", "cells_without_a_result": 0, "barrier_standard_error_eV": 0.27, "barrier_standard_error_is": "from the 0.27 eV by which such a contact's cells usually scatter", "chemical_potentials_against_the_elements_eV": {"Ga": -0.65, "N": -0.65, "Au": 0.02, "Bi": 0.02}, "cells": [{"contact_face": "(111)", "contact_strains_percent": [-2.7, -2.7], "area_angstrom2": 26.4, "formula": "Au12Bi6Ga27N27", "electron_barrier_eV": 0.91, "hole_barrier_eV": 2.25, "interface_energy_J_per_m2": 1.08, "rough_electron_barrier_at_the_opposite_face_eV": 1.25, "k_mesh": [6, 6, 1], "largest_force_eV_per_angstrom": 0.087, "relaxation_settled": true, "thickest_mixed_layer_angstrom": 0.0, "contact_atoms": 18, "contact_atoms_over_3.6_angstrom_from_the_semiconductors": 12, "structure_from_the_learned_potential": {"lattice_angstrom": [[0.0, 5.523, 0.0], [-4.783, -2.761, 0.0], [0.837, 0.053, 38.356]], "species": ["Au", "Au", "Au", "Bi", "Bi", "Au", "N", "N", "N", "Ga", "Ga", "Ga", "N", "N", "N", "Ga", "Ga", "Ga", "N", "N", "N", "Ga", "Ga", "Ga", "N", "N", "N", "Ga", "Ga", "Ga", "N", "N", "N", "Ga", "Ga", "Ga", "N", "N", "N", "Ga", "Ga", "Ga", "N", "N", "N", "Ga", "Ga", "Ga", "N", "N", "N", "Ga", "Ga", "Ga", "N", "N", "N", "Ga", "Ga", "Ga", "Au", "Au", "Au", "Bi", "Au", "Bi", "Au", "Au", "Au", "Bi", "Au", "Bi"], "cartesian_positions_angstrom": [[-0.673, 2.687, -15.989], [-3.043, -1.352, -15.479], [-3.144, 1.371, -15.445], [-1.585, 2.765, -12.939], [-0.008, 0.002, -12.973], [-3.165, 0.002, -12.952], [-3.185, -0.001, -10.719], [-4.778, -2.761, -10.665], [-1.592, 2.762, -10.625], [-3.187, 1.82, -10.054], [-4.76, -0.911, -10.053], [-1.607, -0.908, -10.051], [-3.19, 1.837, -8.1], [-4.775, -0.92, -8.1], [-1.593, -0.915, -8.098], [-1.592, 2.762, -7.468], [-4.78, -2.76, -7.46], [-3.186, 0.001, -7.452], [-3.188, 0.001, -5.504], [0.001, -0.0, -5.51], [-1.592, 2.762, -5.514], [0.0, 1.841, -4.869], [-1.592, -0.921, -4.869], [-3.186, 1.843, -4.869], [0.0, 1.841, -2.917], [-1.594, -0.92, -2.917], [-3.188, 1.841, -2.917], [-3.188, 0.0, -2.277], [0.0, 0.0, -2.277], [-1.594, 2.761, -2.277], [-3.188, 0.0, -0.32], [0.0, 0.0, -0.32], [-1.594, 2.761, -0.32], [0.0, 1.841, 0.32], [-1.594, -0.92, 0.32], [-3.188, 1.841, 0.32], [0.0, 1.841, 2.277], [-1.594, -0.92, 2.277], [-3.188, 1.841, 2.277], [-3.188, 0.0, 2.917], [0.0, 0.0, 2.917], [-1.594, 2.761, 2.917], [-3.189, -0.0, 4.881], [-0.002, -0.0, 4.88], [-1.596, 2.76, 4.874], [-0.005, 1.842, 5.501], [-1.595, -0.925, 5.502], [-3.188, 1.844, 5.501], [-1.596, 4.594, 7.469], [-0.012, 1.842, 7.468], [-3.183, 1.845, 7.468], [-3.193, -0.0, 8.064], [-0.002, -0.001, 8.072], [-1.596, 2.762, 8.109], [-3.196, -0.0, 10.014], [-0.004, -0.002, 10.032], [-1.597, 2.759, 10.123], [-4.764, -0.93, 10.691], [-3.208, 1.824, 10.692], [-1.609, -0.898, 10.699], [-4.131, -1.267, 13.148], [-3.742, 1.506, 13.162], [-1.546, -0.232, 13.13], [-1.531, 2.753, 14.752], [-4.964, 2.742, 15.65], [-3.159, 0.01, 16.224], [-0.568, 1.407, 18.169], [-0.61, 4.185, 18.234], [-2.952, 2.756, 17.598], [-3.046, 0.012, 19.665], [-1.876, 2.751, 20.357], [-4.696, 2.775, 21.252]]}, "structure_relaxed_in_r2scan": {"lattice_angstrom": [[0.0, 5.523, 0.0], [-4.783, -2.761, 0.0], [0.842, 0.124, 38.371]], "species": ["Au", "Au", "Au", "Bi", "Bi", "Au", "N", "N", "N", "Ga", "Ga", "Ga", "N", "N", "N", "Ga", "Ga", "Ga", "N", "N", "N", "Ga", "Ga", "Ga", "N", "N", "N", "Ga", "Ga", "Ga", "N", "N", "N", "Ga", "Ga", "Ga", "N", "N", "N", "Ga", "Ga", "Ga", "N", "N", "N", "Ga", "Ga", "Ga", "N", "N", "N", "Ga", "Ga", "Ga", "N", "N", "N", "Ga", "Ga", "Ga", "Au", "Au", "Au", "Bi", "Au", "Bi", "Au", "Au", "Au", "Bi", "Au", "Bi"], "cartesian_positions_angstrom": [[-0.633, 2.694, -15.995], [-3.024, -1.388, -15.49], [-3.076, 1.345, -15.451], [-1.595, 2.757, -12.941], [-0.024, 0.015, -12.968], [-3.185, 0.008, -12.933], [-3.191, 0.003, -10.69], [-4.785, -2.756, -10.684], [-1.597, 2.766, -10.642], [-3.194, 1.825, -10.053], [-4.766, -0.908, -10.051], [-1.613, -0.904, -10.051], [-3.192, 1.842, -8.095], [-4.78, -0.92, -8.094], [-1.594, -0.914, -8.094], [-1.595, 2.764, -7.464], [-4.783, -2.759, -7.456], [-3.189, 0.002, -7.455], [-3.189, 0.001, -5.504], [0.0, 0.001, -5.504], [-1.594, 2.762, -5.51], [-0.001, 1.842, -4.869], [-1.594, -0.92, -4.869], [-3.188, 1.842, -4.869], [0.0, 1.841, -2.917], [-1.594, -0.92, -2.917], [-3.188, 1.841, -2.917], [-3.188, 0.0, -2.277], [0.0, 0.0, -2.277], [-1.594, 2.761, -2.277], [-3.188, 0.0, -0.32], [0.0, 0.0, -0.32], [-1.594, 2.761, -0.32], [0.0, 1.841, 0.32], [-1.594, -0.92, 0.32], [-3.188, 1.841, 0.32], [0.0, 1.841, 2.277], [-1.594, -0.92, 2.277], [-3.188, 1.841, 2.277], [-3.188, 0.0, 2.917], [0.0, 0.0, 2.917], [-1.594, 2.761, 2.917], [-3.191, -0.001, 4.878], [-0.003, -0.002, 4.876], [-1.597, 2.76, 4.868], [-0.008, 1.841, 5.505], [-1.596, -0.927, 5.506], [-3.188, 1.843, 5.506], [-1.598, 4.589, 7.465], [-0.016, 1.842, 7.462], [-3.186, 1.845, 7.463], [-3.196, -0.003, 8.073], [-0.006, -0.002, 8.085], [-1.6, 2.758, 8.127], [-3.201, -0.003, 10.009], [-0.007, -0.003, 10.032], [-1.602, 2.758, 10.132], [-4.767, -0.931, 10.722], [-3.213, 1.818, 10.707], [-1.615, -0.896, 10.714], [-4.136, -1.273, 13.147], [-3.786, 1.491, 13.152], [-1.569, -0.202, 13.128], [-1.567, 2.765, 14.712], [-4.917, 2.751, 15.64], [-3.187, -0.117, 16.223], [-0.505, 1.409, 18.171], [-0.669, 4.177, 18.133], [-2.964, 2.658, 17.683], [-2.985, 0.084, 19.686], [-1.803, 2.782, 20.346], [-4.642, 2.838, 21.264]]}}], "run_times": ["structure search with the learned potential PET-MAD (72 atoms): 262 s on 16 vCPUs (AMD EPYC).", "r²SCAN relaxation in our DFT code (72 atoms): 154 s on 16 vCPUs (Intel Xeon).", "r²SCAN single point in our DFT code (72 atoms): 360 s on 16 vCPUs (Intel Xeon)."]}